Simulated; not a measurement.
{"series": "A free film of a compound in the phase tetragonal (P4₂/nmc) with (101) faces, 6 layers of cations thick, at its crystal's own lattice, with 2 × (H2O taken up) on each face of the cell, doped with 1 × (2 N for O and 1 O vacancy) in the cell", "what_changes": "the compound", "about": "These values are gathered from the members' own records, and the series may have further members that aren't given here. A pair of members is compared in the methods that have both. The methods disagree on it if two put it in opposite orders, each by more than any stated margin, and it's otherwise too close to tell if one is within that margin. Signs are counted likewise. A percentage is null where the mean size is within the margin. Agreement between methods doesn't show that they're right.", "quantities": [{"quantity": "the segregation energy from the middle to the top layer, in eV for each atom of the first-named dopant", "methods_and_checks": ["Single points, in VASP unless another code is named, on r²SCAN+rVV10 structures that the learned potential PET-MAD searched, at 0 K with static nuclei. One-shot HSE06 is HSE06's energy and levels on r²SCAN+rVV10's orbitals, without self-consistency. Each member is in the lowest form that was found to keep its phase and its dopants' depth, and their sites in those needn't be alike. r²SCAN+rVV10's segregation energies, against 4 estimated from annealed surfaces (Y in ZrO2 and Al2O3, Ca in MgO and Mg in Al2O3): 143% off on average (our mark is 50%), and 3 are too large in size; 4 of 4 have the right sign. This missed our marks. Their trends across dopants, and the solution energies, are unchecked. A search with twice the effort, from another seed, found a lower form, by over 0.05 eV a cell, in 3 of 35 of the dopants' depths that keep their phase. The largest gain was 1.05 eV a cell, or 70% of their mean solution energy."], "members": [{"member": "HfO2", "note": "The film leaves its phase with the dopants in the second layer, so no value here counts from that. The undoped film may have such a lower form too, whether or not its own record has found one, so this doesn't show that the dopants cause it.", "r²SCAN+rVV10": -1.062, "r²SCAN": -1.086, "PBEsol": -0.902, "LDA": -0.82, "one-shot HSE06": -1.006}, {"member": "ZrO2", "note": "Its record lists doubts.", "r²SCAN+rVV10": -1.727, "r²SCAN": -1.663, "PBEsol": -1.544, "LDA": -1.736, "one-shot HSE06": -1.59}, {"member": "Hf0.5Zr0.5O2", "note": "Its record lists doubts.", "r²SCAN+rVV10": -1.465, "r²SCAN": -1.451, "PBEsol": -1.19, "LDA": -1.184, "one-shot HSE06": -1.308}], "agreement": {"margin": 0.03, "all methods": {"on_each_member's_sign": {"agree": 3, "disagree": 0}, "on_each_pair's_order": {"agree": 3, "disagree": 0}}, "r²SCAN against r²SCAN+rVV10": {"on_each_member's_sign": {"agree": 3, "disagree": 0}, "on_each_pair's_order": {"agree": 3, "disagree": 0}, "mean_difference": 0.018, "mean_absolute_difference_as_percent_of_the_mean_size": 2.4, "mean_absolute_difference_in_changes_between_members_as_percent_of_their_mean_size": 13.2}, "PBEsol against r²SCAN+rVV10": {"on_each_member's_sign": {"agree": 3, "disagree": 0}, "on_each_pair's_order": {"agree": 3, "disagree": 0}, "mean_difference": 0.206, "mean_absolute_difference_as_percent_of_the_mean_size": 14.5, "mean_absolute_difference_in_changes_between_members_as_percent_of_their_mean_size": 17.3}, "LDA against r²SCAN+rVV10": {"on_each_member's_sign": {"agree": 3, "disagree": 0}, "on_each_pair's_order": {"agree": 3, "disagree": 0}, "mean_difference": 0.171, "mean_absolute_difference_as_percent_of_the_mean_size": 12.5, "mean_absolute_difference_in_changes_between_members_as_percent_of_their_mean_size": 43.6}, "one-shot HSE06 against r²SCAN+rVV10": {"on_each_member's_sign": {"agree": 3, "disagree": 0}, "on_each_pair's_order": {"agree": 3, "disagree": 0}, "mean_difference": 0.117, "mean_absolute_difference_as_percent_of_the_mean_size": 8.2, "mean_absolute_difference_in_changes_between_members_as_percent_of_their_mean_size": 15.2}}}, {"quantity": "the segregation energy from the middle to the second layer, in eV for each atom of the first-named dopant", "methods_and_checks": ["Single points, in VASP unless another code is named, on r²SCAN+rVV10 structures that the learned potential PET-MAD searched, at 0 K with static nuclei. One-shot HSE06 is HSE06's energy and levels on r²SCAN+rVV10's orbitals, without self-consistency. Each member is in the lowest form that was found to keep its phase and its dopants' depth, and their sites in those needn't be alike. r²SCAN+rVV10's segregation energies, against 4 estimated from annealed surfaces (Y in ZrO2 and Al2O3, Ca in MgO and Mg in Al2O3): 143% off on average (our mark is 50%), and 3 are too large in size; 4 of 4 have the right sign. This missed our marks. Their trends across dopants, and the solution energies, are unchecked. A search with twice the effort, from another seed, found a lower form, by over 0.05 eV a cell, in 3 of 35 of the dopants' depths that keep their phase. The largest gain was 1.05 eV a cell, or 70% of their mean solution energy."], "members": [{"member": "HfO2", "note": "The film leaves its phase with the dopants in the second layer, so no value here counts from that. The undoped film may have such a lower form too, whether or not its own record has found one, so this doesn't show that the dopants cause it."}, {"member": "ZrO2", "note": "Its record lists doubts.", "r²SCAN+rVV10": -0.371, "r²SCAN": -0.312, "PBEsol": -0.43, "LDA": -0.616, "one-shot HSE06": -0.356}, {"member": "Hf0.5Zr0.5O2", "note": "Its record lists doubts.", "r²SCAN+rVV10": -0.132, "r²SCAN": -0.126, "PBEsol": -0.078, "LDA": -0.067, "one-shot HSE06": -0.089}], "agreement": {"margin": 0.03, "all methods": {"on_each_member's_sign": {"agree": 2, "disagree": 0}, "on_each_pair's_order": {"agree": 1, "disagree": 0}}, "r²SCAN against r²SCAN+rVV10": {"on_each_member's_sign": {"agree": 2, "disagree": 0}, "on_each_pair's_order": {"agree": 1, "disagree": 0}, "mean_difference": 0.0325, "mean_absolute_difference_as_percent_of_the_mean_size": 12.9, "mean_absolute_difference_in_changes_between_members_as_percent_of_their_mean_size": 22.2}, "PBEsol against r²SCAN+rVV10": {"on_each_member's_sign": {"agree": 2, "disagree": 0}, "on_each_pair's_order": {"agree": 1, "disagree": 0}, "mean_difference": -0.0025, "mean_absolute_difference_as_percent_of_the_mean_size": 22.5, "mean_absolute_difference_in_changes_between_members_as_percent_of_their_mean_size": 47.3}, "LDA against r²SCAN+rVV10": {"on_each_member's_sign": {"agree": 2, "disagree": 0}, "on_each_pair's_order": {"agree": 1, "disagree": 0}, "mean_difference": -0.09, "mean_absolute_difference_as_percent_of_the_mean_size": 61.6, "mean_absolute_difference_in_changes_between_members_as_percent_of_their_mean_size": 129.7}, "one-shot HSE06 against r²SCAN+rVV10": {"on_each_member's_sign": {"agree": 2, "disagree": 0}, "on_each_pair's_order": {"agree": 1, "disagree": 0}, "mean_difference": 0.029, "mean_absolute_difference_as_percent_of_the_mean_size": 11.5, "mean_absolute_difference_in_changes_between_members_as_percent_of_their_mean_size": 11.7}}}, {"quantity": "the segregation energy from the second to the top layer, in eV for each atom of the first-named dopant", "methods_and_checks": ["Single points, in VASP unless another code is named, on r²SCAN+rVV10 structures that the learned potential PET-MAD searched, at 0 K with static nuclei. One-shot HSE06 is HSE06's energy and levels on r²SCAN+rVV10's orbitals, without self-consistency. Each member is in the lowest form that was found to keep its phase and its dopants' depth, and their sites in those needn't be alike. r²SCAN+rVV10's segregation energies, against 4 estimated from annealed surfaces (Y in ZrO2 and Al2O3, Ca in MgO and Mg in Al2O3): 143% off on average (our mark is 50%), and 3 are too large in size; 4 of 4 have the right sign. This missed our marks. Their trends across dopants, and the solution energies, are unchecked. A search with twice the effort, from another seed, found a lower form, by over 0.05 eV a cell, in 3 of 35 of the dopants' depths that keep their phase. The largest gain was 1.05 eV a cell, or 70% of their mean solution energy."], "members": [{"member": "HfO2", "note": "The film leaves its phase with the dopants in the second layer, so no value here counts from that. The undoped film may have such a lower form too, whether or not its own record has found one, so this doesn't show that the dopants cause it."}, {"member": "ZrO2", "note": "Its record lists doubts.", "r²SCAN+rVV10": -1.356, "r²SCAN": -1.351, "PBEsol": -1.114, "LDA": -1.12, "one-shot HSE06": -1.235}, {"member": "Hf0.5Zr0.5O2", "note": "Its record lists doubts.", "r²SCAN+rVV10": -1.333, "r²SCAN": -1.325, "PBEsol": -1.111, "LDA": -1.116, "one-shot HSE06": -1.219}], "agreement": {"margin": 0.03, "all methods": {"on_each_member's_sign": {"agree": 2, "disagree": 0}, "on_each_pair's_order": {"agree": 0, "disagree": 0, "too_close_to_tell": 1}}, "r²SCAN against r²SCAN+rVV10": {"on_each_member's_sign": {"agree": 2, "disagree": 0}, "on_each_pair's_order": {"agree": 0, "disagree": 0, "too_close_to_tell": 1}, "mean_difference": 0.0065, "mean_absolute_difference_as_percent_of_the_mean_size": 0.5, "mean_absolute_difference_in_changes_between_members_as_percent_of_their_mean_size": null}, "PBEsol against r²SCAN+rVV10": {"on_each_member's_sign": {"agree": 2, "disagree": 0}, "on_each_pair's_order": {"agree": 0, "disagree": 0, "too_close_to_tell": 1}, "mean_difference": 0.232, "mean_absolute_difference_as_percent_of_the_mean_size": 17.3, "mean_absolute_difference_in_changes_between_members_as_percent_of_their_mean_size": null}, "LDA against r²SCAN+rVV10": {"on_each_member's_sign": {"agree": 2, "disagree": 0}, "on_each_pair's_order": {"agree": 0, "disagree": 0, "too_close_to_tell": 1}, "mean_difference": 0.226, "mean_absolute_difference_as_percent_of_the_mean_size": 16.8, "mean_absolute_difference_in_changes_between_members_as_percent_of_their_mean_size": null}, "one-shot HSE06 against r²SCAN+rVV10": {"on_each_member's_sign": {"agree": 2, "disagree": 0}, "on_each_pair's_order": {"agree": 0, "disagree": 0, "too_close_to_tell": 1}, "mean_difference": 0.117, "mean_absolute_difference_as_percent_of_the_mean_size": 8.7, "mean_absolute_difference_in_changes_between_members_as_percent_of_their_mean_size": null}}}, {"quantity": "the solution energy in the middle, against free NH3 and H2O at 0 K, in eV for each atom of the first-named dopant", "methods_and_checks": ["Single points, in VASP unless another code is named, on r²SCAN+rVV10 structures that the learned potential PET-MAD searched, at 0 K with static nuclei. One-shot HSE06 is HSE06's energy and levels on r²SCAN+rVV10's orbitals, without self-consistency. Each member is in the lowest form that was found to keep its phase and its dopants' depth, and their sites in those needn't be alike. r²SCAN+rVV10's segregation energies, against 4 estimated from annealed surfaces (Y in ZrO2 and Al2O3, Ca in MgO and Mg in Al2O3): 143% off on average (our mark is 50%), and 3 are too large in size; 4 of 4 have the right sign. This missed our marks. Their trends across dopants, and the solution energies, are unchecked. A search with twice the effort, from another seed, found a lower form, by over 0.05 eV a cell, in 3 of 35 of the dopants' depths that keep their phase. The largest gain was 1.05 eV a cell, or 70% of their mean solution energy."], "members": [{"member": "HfO2", "note": "The film leaves its phase with the dopants in the second layer, so no value here counts from that. The undoped film may have such a lower form too, whether or not its own record has found one, so this doesn't show that the dopants cause it.", "r²SCAN+rVV10": 2.619, "r²SCAN": 2.565, "PBEsol": 2.293, "LDA": 2.507, "one-shot HSE06": 2.315}, {"member": "ZrO2", "note": "Its record lists doubts.", "r²SCAN+rVV10": 3.016, "r²SCAN": 2.929, "PBEsol": 2.666, "LDA": 2.981, "one-shot HSE06": 2.715}, {"member": "Hf0.5Zr0.5O2", "note": "Its record lists doubts.", "r²SCAN+rVV10": 2.751, "r²SCAN": 2.697, "PBEsol": 2.402, "LDA": 2.622, "one-shot HSE06": 2.455}], "agreement": {"margin": 0.03, "all methods": {"on_each_member's_sign": {"agree": 3, "disagree": 0}, "on_each_pair's_order": {"agree": 3, "disagree": 0}}, "r²SCAN against r²SCAN+rVV10": {"on_each_member's_sign": {"agree": 3, "disagree": 0}, "on_each_pair's_order": {"agree": 3, "disagree": 0}, "mean_difference": -0.065, "mean_absolute_difference_as_percent_of_the_mean_size": 2.3, "mean_absolute_difference_in_changes_between_members_as_percent_of_their_mean_size": 8.3}, "PBEsol against r²SCAN+rVV10": {"on_each_member's_sign": {"agree": 3, "disagree": 0}, "on_each_pair's_order": {"agree": 3, "disagree": 0}, "mean_difference": -0.342, "mean_absolute_difference_as_percent_of_the_mean_size": 12.2, "mean_absolute_difference_in_changes_between_members_as_percent_of_their_mean_size": 6.0}, "LDA against r²SCAN+rVV10": {"on_each_member's_sign": {"agree": 3, "disagree": 0}, "on_each_pair's_order": {"agree": 3, "disagree": 0}, "mean_difference": -0.092, "mean_absolute_difference_as_percent_of_the_mean_size": 3.3, "mean_absolute_difference_in_changes_between_members_as_percent_of_their_mean_size": 23.7}, "one-shot HSE06 against r²SCAN+rVV10": {"on_each_member's_sign": {"agree": 3, "disagree": 0}, "on_each_pair's_order": {"agree": 3, "disagree": 0}, "mean_difference": -0.3, "mean_absolute_difference_as_percent_of_the_mean_size": 10.7, "mean_absolute_difference_in_changes_between_members_as_percent_of_their_mean_size": 2.0}}}, {"quantity": "the solution energy in the top layer, against free NH3 and H2O at 0 K, in eV for each atom of the first-named dopant", "methods_and_checks": ["Single points, in VASP unless another code is named, on r²SCAN+rVV10 structures that the learned potential PET-MAD searched, at 0 K with static nuclei. One-shot HSE06 is HSE06's energy and levels on r²SCAN+rVV10's orbitals, without self-consistency. Each member is in the lowest form that was found to keep its phase and its dopants' depth, and their sites in those needn't be alike. r²SCAN+rVV10's segregation energies, against 4 estimated from annealed surfaces (Y in ZrO2 and Al2O3, Ca in MgO and Mg in Al2O3): 143% off on average (our mark is 50%), and 3 are too large in size; 4 of 4 have the right sign. This missed our marks. Their trends across dopants, and the solution energies, are unchecked. A search with twice the effort, from another seed, found a lower form, by over 0.05 eV a cell, in 3 of 35 of the dopants' depths that keep their phase. The largest gain was 1.05 eV a cell, or 70% of their mean solution energy."], "members": [{"member": "HfO2", "note": "The film leaves its phase with the dopants in the second layer, so no value here counts from that. The undoped film may have such a lower form too, whether or not its own record has found one, so this doesn't show that the dopants cause it.", "r²SCAN+rVV10": 1.557, "r²SCAN": 1.479, "PBEsol": 1.392, "LDA": 1.687, "one-shot HSE06": 1.309}, {"member": "ZrO2", "note": "Its record lists doubts.", "r²SCAN+rVV10": 1.289, "r²SCAN": 1.266, "PBEsol": 1.122, "LDA": 1.244, "one-shot HSE06": 1.125}, {"member": "Hf0.5Zr0.5O2", "note": "Its record lists doubts.", "r²SCAN+rVV10": 1.286, "r²SCAN": 1.246, "PBEsol": 1.212, "LDA": 1.439, "one-shot HSE06": 1.147}], "agreement": {"margin": 0.03, "all methods": {"on_each_member's_sign": {"agree": 3, "disagree": 0}, "on_each_pair's_order": {"agree": 2, "disagree": 0, "too_close_to_tell": 1}}, "r²SCAN against r²SCAN+rVV10": {"on_each_member's_sign": {"agree": 3, "disagree": 0}, "on_each_pair's_order": {"agree": 2, "disagree": 0, "too_close_to_tell": 1}, "mean_difference": -0.047, "mean_absolute_difference_as_percent_of_the_mean_size": 3.4, "mean_absolute_difference_in_changes_between_members_as_percent_of_their_mean_size": 20.3}, "PBEsol against r²SCAN+rVV10": {"on_each_member's_sign": {"agree": 3, "disagree": 0}, "on_each_pair's_order": {"agree": 2, "disagree": 0, "too_close_to_tell": 1}, "mean_difference": -0.135, "mean_absolute_difference_as_percent_of_the_mean_size": 9.8, "mean_absolute_difference_in_changes_between_members_as_percent_of_their_mean_size": 34.3}, "LDA against r²SCAN+rVV10": {"on_each_member's_sign": {"agree": 3, "disagree": 0}, "on_each_pair's_order": {"agree": 2, "disagree": 0, "too_close_to_tell": 1}, "mean_difference": 0.0793, "mean_absolute_difference_as_percent_of_the_mean_size": 7.9, "mean_absolute_difference_in_changes_between_members_as_percent_of_their_mean_size": 73.1}, "one-shot HSE06 against r²SCAN+rVV10": {"on_each_member's_sign": {"agree": 3, "disagree": 0}, "on_each_pair's_order": {"agree": 2, "disagree": 0, "too_close_to_tell": 1}, "mean_difference": -0.184, "mean_absolute_difference_as_percent_of_the_mean_size": 13.3, "mean_absolute_difference_in_changes_between_members_as_percent_of_their_mean_size": 40.2}}}, {"quantity": "the change in the top's vacuum level over the bottom's, with the dopants in the top layer, in eV", "methods_and_checks": ["Single points, in VASP unless another code is named, on r²SCAN+rVV10 structures that the learned potential PET-MAD searched, at 0 K with static nuclei. One-shot HSE06 is HSE06's energy and levels on r²SCAN+rVV10's orbitals, without self-consistency. Each member is in the lowest form that was found to keep its phase and its dopants' depth, and their sites in those needn't be alike. It hasn't been checked against measurements. A search with twice the effort, from another seed, found a lower form, by over 0.05 eV a cell, in 3 of 35 of the dopants' depths that keep their phase. The largest gain was 1.05 eV a cell, or 70% of their mean solution energy. With hydrogen on the faces, the levels depend on which of several nearly tied arrangements is lowest. In 33 of our first 94 watered films with several forms, those within 0.1 eV of each other differed by over 0.5 eV in the vacuum's step, and by up to 1.9 eV, or 30% of an ionisation energy. A doped film often has several nearly tied forms, and which is lowest can change the vacuum's step by 1 eV, or as much as its whole size."], "members": [{"member": "HfO2", "note": "The film leaves its phase with the dopants in the second layer, so no value here counts from that. The undoped film may have such a lower form too, whether or not its own record has found one, so this doesn't show that the dopants cause it.", "r²SCAN+rVV10": -0.35, "r²SCAN": -0.36, "PBEsol": -0.35, "LDA": -0.33}, {"member": "ZrO2", "note": "Its record lists doubts.", "r²SCAN+rVV10": -0.29, "r²SCAN": -0.29, "PBEsol": -0.27, "LDA": -0.28}, {"member": "Hf0.5Zr0.5O2", "note": "Its record lists doubts.", "r²SCAN+rVV10": -0.65, "r²SCAN": -0.65, "PBEsol": -0.6, "LDA": -0.6}], "agreement": {"margin": 0.05, "all methods": {"on_each_member's_sign": {"agree": 3, "disagree": 0}, "on_each_pair's_order": {"agree": 2, "disagree": 0, "too_close_to_tell": 1}}, "r²SCAN against r²SCAN+rVV10": {"on_each_member's_sign": {"agree": 3, "disagree": 0}, "on_each_pair's_order": {"agree": 3, "disagree": 0}, "mean_difference": -0.00333, "mean_absolute_difference_as_percent_of_the_mean_size": 0.8, "mean_absolute_difference_in_changes_between_members_as_percent_of_their_mean_size": 2.8}, "PBEsol against r²SCAN+rVV10": {"on_each_member's_sign": {"agree": 3, "disagree": 0}, "on_each_pair's_order": {"agree": 3, "disagree": 0}, "mean_difference": 0.0233, "mean_absolute_difference_as_percent_of_the_mean_size": 5.4, "mean_absolute_difference_in_changes_between_members_as_percent_of_their_mean_size": 13.9}, "LDA against r²SCAN+rVV10": {"on_each_member's_sign": {"agree": 3, "disagree": 0}, "on_each_pair's_order": {"agree": 2, "disagree": 0, "too_close_to_tell": 1}, "mean_difference": 0.0267, "mean_absolute_difference_as_percent_of_the_mean_size": 6.2, "mean_absolute_difference_in_changes_between_members_as_percent_of_their_mean_size": 11.1}}}]}